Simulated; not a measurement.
{"formula": "Y3Ni4Zn2", "space_group": "Amm2", "property": "orbital make-up of the electronic states", "method": {"name": "r²SCAN, with Löwdin's projections of the states", "program": "our DFT code", "known_error": "In our tests on 61 crystals, our DFT code and VASP agreed within 0.05 eV on a centre and 1 point on a share nine times in ten, but another choice of orbitals often changes a share by 10 to 60% of itself, and typically moves a centre by 0.1 eV, or by 0.3 for an early metal's d and 0.7 for a metal's p."}, "notes": ["Our DFT code projects the states on free atoms' orbitals, made orthogonal by Löwdin's method, and our own script averages over energy, so counts and shares are approximate.", "A shell's centre is the mean energy of the middle 80% of its filled states, over all its element's atoms, and its marks are the means around their 10% and 90% points. Its count includes its share of the bonds, so a formally empty shell has one too.", "In our tests against measurement (in arXiv:1505.05245 and arXiv:2007.11150), r²SCAN put the d states of Zn and Cd 1.6 to 3.2 eV too high.", "Energies are from the Fermi level, and states are counted down to −12 eV, or −17 for Y 4d and Zn 3d. A shell may have gaps between its marks, so its centre is a mean and needn't be a level. Weight in a distant band can pull a mark far out, and the centre too.", "Densities of states are of both spins, and are converged to about 5%, except beside narrow peaks and in dips. Those at the Fermi level are averaged over about 0.1 eV, so beside a steep edge they take in its tail.", "The rest of the states lies in shells that aren't named, such as most elements' outer s, or in no orbital, as between the atoms. Most metals' empty p shells aren't projected on, so their neighbours' counts and shares take in part of that weight.", "The d shell of Y is wide enough to take in part of the neighbours' states, so its weight in the filled states and at the Fermi level can be too high."], "values": {"filled_shells": {"Y 4d": {"electrons_per_atom": 2.4, "centre_eV": -2.28, "lower_mark_eV": -4.6, "upper_mark_eV": -0.4}, "Ni 3d": {"electrons_per_atom": 8.9, "centre_eV": -1.8, "lower_mark_eV": -2.7, "upper_mark_eV": -0.8}, "Zn 3d": {"electrons_per_atom": 9.9, "centre_eV": -7.29, "lower_mark_eV": -7.5, "upper_mark_eV": -7.1}}, "states_at_the_fermi_level_per_eV_per_atom": 0.7, "mean_states_per_eV_per_atom_in_ranges_from_the_fermi_level": {"−1.5 to 0 eV": 1.09, "−0.3 to 0 eV": 0.61, "0 to 0.3 eV": 0.76, "0 to 1.5 eV": 0.69}, "shares_at_the_fermi_level_percent": {"Y 4d": 39, "Ni 3d": 31, "the rest": 30}, "states_at_the_fermi_level_per_eV_per_atom_of_its_element": {"Y 4d": 0.83, "Ni 3d": 0.48, "Zn 3d": 0.012}}, "structure": {"cell": {"a": 3.755, "b": 11.903, "c": 6.885}, "sites": [["Y", "2a", 0, 0, 0], ["Y", "4d", 0, 0.1997, 0.3741], ["Ni", "2a", 0, 0, 0.5814], ["Ni", "2b", 0.5, 0, 0.3557], ["Ni", "4e", 0.5, 0.1656, 0.077], ["Zn", "4e", 0.5, 0.119, 0.6986]], "relaxed_in": "r²SCAN", "starting_structure": "a calculated one, made by putting other elements into a structure from the Materials Project or the Crystallography Open Database and relaxing it with the learned potential PET-OMat"}, "ground_state": {"method": "r²SCAN", "program": "our DFT code", "energy_above_hull_meV_per_atom": 54, "magnetic_order": "none"}, "repeats": [{"of": "the analysis of the shells", "report": ["Our own script projected VASP's r²SCAN states of our DFT code's structure on free atoms' orbitals, made orthogonal by Löwdin's method, so counts and shares are approximate.", "Filled states per atom, of the shells that this analysis covers, with their centre, and in brackets their mean energies around the 10% and the 90% mark: Y 4d, 2.4 electrons at −2.28 eV (−4.60 to −0.40); Ni 3d, 8.9 electrons at −1.80 eV (−2.68 to −0.84); Zn 3d, 9.9 electrons at −7.29 eV (−7.49 to −7.12).", "Energies are from the Fermi level, and states are counted down to −12 eV, or −17 for Y 4d and Zn 3d. A shell may have gaps between its marks, and a little weight in a distant band can pull either one far out. The d shell of Y is wide enough to take in part of its neighbours' states, so its count can be too high."]}, {"of": "the analysis of the Fermi level", "report": ["Our own script projected VASP's r²SCAN states of our DFT code's structure on free atoms' orbitals, made orthogonal by Löwdin's method, so counts and shares are approximate.", "States at the Fermi level, per eV and per atom of each element: Y 4d 0.820, Ni 3d 0.486 and Zn 3d 0.011. So the states there are 39% Y 4d, 31% Ni 3d and 30% in other orbitals. The d shell of Y is wide enough to take in part of its neighbours' states, so its share can be too high.", "All the states, of both spins, per eV and atom: 0.704 at the Fermi level. Below it they average 0.616 over 0.3 eV and 1.101 over 1.5 eV, and above it 0.765 and 0.686.", "Within 1.5 eV of the Fermi level, and averaged over about 0.1 eV, that density is highest (2.50) at −1.00 eV, and stays above half of that from −1.18 to −0.83 eV. It is lowest (0.52) at the upper end of that range."]}], "notes_on_the_results": {"notes": ["Within 1.5 eV of the Fermi level the density of states, per eV and atom and averaged over about 0.1 eV, is highest (2.48) at −1.00 eV. It stays above half of that from −1.18 to −0.83 eV. Within 1.5 eV of the Fermi level it is lowest (0.52) at the upper end of that range.", "The remaining notes are on the crystal's structure and ground state.", "Another structure of this formula, one from Alexandria in space group C2/m, lies 39 meV per atom below the crystal."]}, "run_times": {"this_property": ["Our DFT code, r²SCAN single point with density of states (9 atoms, 360 k-points, 2,178-point k-mesh for the density of states): 58 s on 16 vCPUs (Intel Xeon)."]}}